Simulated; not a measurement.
{"formula": "Y6SnTe2Se3", "space_group": "C2/m", "property": "orbital make-up of the electronic states", "method": {"name": "r²SCAN+rVV10, with Löwdin's projections of the states", "program": "our DFT code", "known_error": "In our tests on 61 crystals, our DFT code and VASP agreed within 0.05 eV on a centre and 1 point on a share nine times in ten, but another choice of orbitals often changes a share by 10 to 60% of itself, and typically moves a centre by 0.1 eV, or by 0.3 for an early metal's d and 0.7 for a metal's p."}, "notes": ["Our DFT code projects the states on free atoms' orbitals, made orthogonal by Löwdin's method, and our own script averages over energy, so counts and shares are approximate.", "A shell's centre is the mean energy of the middle 80% of its filled states, over all its element's atoms, and its marks are the means around their 10% and 90% points. Its count includes its share of the bonds, so a formally empty shell has one too.", "Energies are from the Fermi level, and states are counted down to −17 eV. A shell may have gaps between its marks, so its centre is a mean and needn't be a level. Weight in a distant band can pull a mark far out, and the centre too.", "Densities of states are of both spins, and are converged to about 5%, except beside narrow peaks and in dips. Those at the Fermi level are averaged over about 0.1 eV, so beside a steep edge they take in its tail.", "The rest of the states lies in shells that aren't named, such as most elements' outer s, or in no orbital, as between the atoms. Most metals' empty p shells aren't projected on, so their neighbours' counts and shares take in part of that weight.", "The d shell of Y is wide enough to take in part of the neighbours' states, so its weight in the filled states and at the Fermi level can be too high.", "These states are calculated without spin–orbit coupling, which would split Se 4p, Sn 5p and Te 5p."], "structure": {"cell": {"a": 7.294, "b": 12.608, "c": 7.315, "beta": 109.33}, "sites": [["Y", "4i", 0.2304, 0, 0.7275], ["Y", "8j", 0.2499, 0.3388, 0.7298], ["Sn", "2a", 0, 0, 0], ["Te", "4g", 0, 0.334, 0], ["Se", "2d", 0, 0.5, 0.5], ["Se", "4h", 0, 0.1711, 0.5]], "relaxed_in": "r²SCAN+rVV10", "starting_structure": "a calculated one from the Alexandria database"}, "values": {"filled_shells": {"Y 4d": {"electrons_per_atom": 2.1, "centre_eV": null, "lower_mark_eV": null, "upper_mark_eV": -0.3}, "Sn 5s": {"electrons_per_atom": 1.3, "centre_eV": -7.74, "lower_mark_eV": -7.9, "upper_mark_eV": -6.0}, "Sn 5p": {"electrons_per_atom": 3.3, "centre_eV": -2.01, "lower_mark_eV": -4.1, "upper_mark_eV": -1.4}, "Te 5s": {"electrons_per_atom": 1.6, "centre_eV": -12.68, "lower_mark_eV": -12.8, "upper_mark_eV": -12.2}, "Te 5p": {"electrons_per_atom": 4.5, "centre_eV": -4.27, "lower_mark_eV": -5.6, "upper_mark_eV": -3.2}, "Se 4p": {"electrons_per_atom": 4.6, "centre_eV": -5.19, "lower_mark_eV": -6.1, "upper_mark_eV": -4.1}}, "states_at_the_fermi_level_per_eV_per_atom": 0.39, "mean_states_per_eV_per_atom_in_ranges_from_the_fermi_level": {"−1.5 to 0 eV": 0.23, "−0.3 to 0 eV": 0.4, "0 to 0.3 eV": 0.41, "0 to 1.5 eV": 0.62}, "shares_at_the_fermi_level_percent": {"Y 4d": 82, "Sn 5p": 3, "Te 5p": 3, "Se 4p": 3, "the rest": 8}, "states_at_the_fermi_level_per_eV_per_atom_of_its_element": {"Y 4d": 0.64, "Sn 5s": 0.004, "Sn 5p": 0.16, "Te 5s": 0.005, "Te 5p": 0.077, "Se 4p": 0.051}}, "ground_state": {"method": "r²SCAN+rVV10", "program": "our DFT code", "energy_above_hull_meV_per_atom": 25, "magnetic_order": "none"}, "notes_on_the_results": {"notes": ["Part of Y 4d lies far down, among the s bands, which pull its lower mark down to −9.2 eV, and can pull its centre too, which comes out at −3.37 eV, so neither is given as a value.", "Within 1.5 eV of the Fermi level the density of states, per eV and atom and averaged over about 0.1 eV, is highest (1.00) at the upper end of that range. Within 1.5 eV of the Fermi level it is lowest (0.11) at −1.25 eV."]}, "run_times": {"this_property": ["Our DFT code, r²SCAN+rVV10 single point with density of states (12 atoms, 180 k-points, 1,210-point k-mesh for the density of states): 70 s on 16 vCPUs (AMD EPYC)."]}}